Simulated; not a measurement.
{"formula": "CoGaAl", "space_group": "Pnma", "property": "phonon-limited electrical resistivity", "method": {"name": "Harmonic phonons and their coupling to the electrons by linear response in r²SCAN, without spin–orbit coupling, and then the Boltzmann equation, whose result our own script scales to the converged plasma energy", "program": "dft", "known_error": "In our tests it gave 0.35 to 1.6 times the measured resistivities of 37 compounds, and typically 0.85 times."}, "notes": ["Ga and Al are ordered here on sites with like surroundings, over which a real sample may mix them at random. The resistivity is the ordered model's. Scattering by disorder is left out, and can far outweigh the phonons', so the disordered alloy's may be many times higher.", "The mesh of phonons stands for a supercell 11 Å wide. The electrons' smearing of 0.4 eV, with which the phonons were calculated, can hide a weak charge-density wave. For the sums over the Fermi surface, the phonons and their coupling were interpolated onto a much denser mesh.", "The resistivity that is given without an axis is the inverse of the conductivity's mean over directions, the mean free path is a mean too, and the plasma energy a root mean square.", "The mean free path isn't scaled to the converged plasma energy, and its convergence with the mesh for the Fermi surface wasn't checked. With an eighth of the points on the mesh for the Fermi surface, the resistivity comes out within 1%, and the wire's differs by under 1%. The full mesh's density of states is within 3% of the converged one. The phonons' own mesh wasn't refined. At q = (0.5, 0, 0), q = (0.5, 0, 0.5), q = (0.5, 0.5, 0) and q = (0.5, 0.5, 0.5) in the reciprocal axes of the cell that is given, where a distortion would double the primitive cell, the phonons are merely interpolated, so an instability there could be missed.", "In our tests on 20 superconductors, λ in r²SCAN was typically 1.5 times the value inferred from experiment.", "The remaining notes are on the crystal's structure and ground state.", "r²SCAN puts the magnetic metals Cr, Fe and Co too low in energy beside many of their compounds, so one that has been made can seem unstable, most of all where that element is among its competing phases."], "values": {"resistivity_300K_microohm_cm": 18, "resistivity_by_axis_300K_microohm_cm": {"a": 24, "b": 11, "c": 30}, "resistivity_rise_300K_percent_per_K": 0.39, "resistivity_77K_microohm_cm": 2.0, "resistivity_of_8nm_wire_along_best_of_three_axes_300K_microohm_cm": 17, "current_weighted_mean_free_path_300K_nm": 9.3, "drude_lifetime_300K_fs": 20, "electronic_thermal_conductivity_by_wiedemann_franz_300K_W_per_m_K": 41, "plasma_energy_eV": 3.6, "plasma_energy_by_axis_eV": {"a": 3.1, "b": 4.7, "c": 2.9}, "root_mean_square_fermi_speed_1e6_m_per_s": 0.41, "states_of_both_spins_at_fermi_level_per_eV_per_atom": 0.44, "electron_phonon_coupling_lambda": 0.22, "transport_electron_phonon_coupling": 0.22, "phonon_energy_below_which_half_of_the_transport_coupling_lies_meV": 25, "phonon_energy_below_which_half_of_the_resistivity_at_77K_lies_meV": 19}, "structure": {"cell": {"a": 7.764, "b": 4.02, "c": 5.644}, "sites": [["Co", "4c", 0.1134, 0.25, 0.0012], ["Ga", "4c", 0.3608, 0.25, 0.2532], ["Al", "4c", 0.3571, 0.25, 0.7427]], "relaxed_in": "r²SCAN", "starting_structure": "a calculated one from the Alexandria database"}, "ground_state": {"method": "r²SCAN", "program": "dft", "energy_above_hull_meV_per_atom": 95, "magnetic_order": "none"}, "notes_on_the_results": {"notes": ["In μΩ cm, the resistivity is 1207 times the transport coupling, λ_tr, over the square of the plasma energy in eV, times 0.92 for how fully 300 K excites the phonons, and times 0.98 for the rest: the current favours the states that scatter least, and the bands change within kT of the Fermi level. The rise with temperature and the value at 77 K are by Ziman's formula, which at 77 K lay 10 to 80% above the full Boltzmann equation in our tests.", "The wire is a square one along b, the best of three directions at right angles, whose walls scatter every electron diffusely. Wires in other directions may differ: in our two tests on cubic metals, they gave up to 7% more in NiAl, and about twice as much in ReO₃."]}, "run_times": {"this_property": ["r²SCAN single point, 2 runs (12 atoms): 8 s (48 k-points) and 39 s (480 k-points) on 4 vCPUs (Intel Xeon).", "r²SCAN relaxation (12 atoms, 210 k-points, 2 steps): 9 s on 16 vCPUs (Intel Xeon).", "r²SCAN DFPT electron–phonon coupling with its ground state, Boltzmann resistivity and Eliashberg equations (12 atoms, 216 k-points, 8-point q-mesh, 4,096-point fine k- and q-mesh): 1.7 h on 60 vCPUs (Intel Xeon).", "Together these used 104 vCPU-hours."]}}